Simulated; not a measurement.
{"formula": "Zr2Rh2Au", "space_group": "P4/mbm", "property": "plasma frequency and Fermi velocity", "method": {"name": "r²SCAN", "program": "The DFT code and BoltzTraP2 26.3.1", "known_error": "In our tests on 28 metals, its plasma frequencies missed the measured ones by 13% in the median and were mostly too high, most of all in the magnets Fe and FeSn, at 1.7 and 2.6 times the measured."}, "notes": ["BoltzTraP2 interpolated the bands from 756 irreducible k-points. The sums over the Fermi surface are at 300 K, without spin–orbit coupling. The plasma frequency is Drude's, unscreened. All electrons are taken to have one mean free path λ, which isn't calculated. Correlations that make electrons heavier are left out."], "values": {"plasma_frequency_eV": 3.61, "rms_fermi_velocity_1e5_m_per_s": 3.65, "resistivity_times_mean_free_path_1e-16_ohm_m2": 14.8, "lowest_plasma_frequency_eV": 3.46, "highest_plasma_frequency_eV": 3.69, "resistivity_times_mean_free_path_along_best_axis_1e-16_ohm_m2": 14.6, "resistivity_times_mean_free_path_along_worst_axis_1e-16_ohm_m2": 14.9}, "structure": {"cell": {"a": 7.409, "c": 3.266}, "sites": [["Zr", "4g", 0.1672, 0.6672, 0], ["Rh", "4h", 0.3649, 0.8649, 0.5], ["Au", "2b", 0, 0, 0.5]], "relaxed_in": "r²SCAN", "starting_structure": "a calculated one from the Alexandria database"}, "ground_state": {"method": "r²SCAN", "program": "dft", "energy_above_hull_meV_per_atom": 40, "magnetic_order": "none"}, "notes_on_the_results": {"notes": ["The plasma frequency is 3.69 eV in the ab plane and 3.46 along c, with a root mean square of 3.61. On their own k-mesh, these sums have 0.67 states per eV and atom at the Fermi level.", "The resistivity times λ is 14.9 × 10⁻¹⁶ Ω m² in the ab plane and 14.6 along c, with a harmonic mean of 14.8."]}, "run_times": {"this_property": ["r²SCAN single point with band energies (10 atoms, 252 k-points, bands at 54 k-points): 23 s on 4 vCPUs (Intel Xeon).", "r²SCAN single point with band energies, 6 runs (10 atoms, 252 k-points): from 6 s (bands at 130 k-points) to 45 s (bands at 756 k-points) on 16 vCPUs, summing to 2.0 min.", "BoltzTraP2, band interpolation and Boltzmann transport, 4 runs (10 atoms): from 4 s (8 bands, 54 irreducible k-points) to 7 s (9 bands, 756 irreducible k-points) on 4 vCPUs (Intel Xeon), summing to 20 s.", "Together these used 34 vCPU-minutes."]}}